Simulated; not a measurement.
{"material": "amorphous Si₀.₉Al₀.₁O₁.₉₅ on InAlAs₂", "family": "amorphous insulators on silicon, germanium and other cubic channels", "design": {"channel": "InAlAs2", "host": "Si", "guest": "Al", "share": 0.1, "nitrogen": 0}, "what": "one periodic stack of amorphous Si₀.₉Al₀.₁O₁.₉₅ and InAlAs₂(001), with two interfaces", "formula": "Al30In24As40O119Si49", "method": "A stack is periodic, with two abrupt interfaces on InAlAs₂(001), and has no native oxide, interlayer, hydrogen or fixed charge. Both of the channel's faces end in Al and In. The insulator has just enough extra anions to take the electrons of the faces' cut bonds. The channel is an unstrained, ordered cell of eight atoms, and not a random alloy. The insulator was melted and quenched between the faces by the learned potential PET-MAD, with every mass set to 25 u, under restraints that keep the channel whole, its back bonds free of anions, the anions apart and the film unpolarised. Then r²SCAN relaxed it for up to about eight steps at one k-point, with the channel's inner planes held, and lined up the two sides by the potentials at their atoms. The insulator's edges are medians over 6 cells of the glass alone, which PET-MAD quenched and r²SCAN relaxed. They are from PBE0 with 1/ε∞ of exact exchange, in one snapshot of PET-MAD's zero-point and 300 K vibrations. The channel's edges are HSE06's at r²SCAN's lattice, with the valence edge raised as spin–orbit coupling raises r²SCAN's. The code is our DFT code, but for the channel's lattice and spin–orbit shift and the glass's ε∞, which are VASP's.", "check_against_measurements": {"summary": "This method failed its check, against internal photoemission from one group on 12 channels and photoemission from seven groups on silicon. Between channels, a change in the insulator's conduction edge over the channel's valence edge was 0.68 eV off (root mean square), where 0.5 was allowed and predicting no change gives 0.70. A change of insulator was 0.69 eV off for electrons, against 0.64, and 0.87 for holes, against 0.92. Without silica, both were about twice as far off as predicting no change. Against internal photoemission, the conduction edges of insulators other than silica lay 0.5 eV too low on silicon, on average, and 0.5 eV too high on germanium. Barriers for holes were 0.7 eV too high on average, and Al₂O₃'s and HfO₂'s on silicon 0.9 to 2.3 eV too high. Nine of the alloy channels weren't compared, SiGe among them. The channel's gap, which the barrier for electrons subtracts, is unchecked, as are the density, the permittivity and the bonds.", "properties": {}}, "caveats": ["The potential feels no long-range field, and it sets where the ions near the interface end up, and so the interface's dipole. Melting eight pairs again in r²SCAN moved their mean barriers by up to 0.7 eV, and the standard errors leave that out.", "A stack has a gap if r²SCAN gives it over 0.3 eV at its one k-point. The others are averaged in, and the mean is unsound if they are the majority.", "By our own rule, a cell is partly crystallised if its cations' strongest Bragg peak is over half a perfect crystal's. Glassy ones have 0.15 to 0.4 of it, and some lie between.", "The hybrid's gaps of these glasses can miss those of real films by about 2 eV either way. Silica's is 9.9 eV against a measured 8.9 (Afanas'ev and Stesmans, 2000)."], "this_stack": {"electron_barrier_ev": 3.754, "hole_barrier_ev": 4.205, "r2scan_gap_at_one_k_point_ev": 1.638}, "mean_of_all_stacks": {"electron_barrier_ev": 3.741, "hole_barrier_ev": 4.214, "percent_with_a_gap": 100.0}, "partly_crystallised": false, "strongest_bragg_peak_of_the_cations": 0.347, "mean_atom_of_the_channel_faces": {"bonds_to_insulator_anions": 2.062, "bonds_to_insulator_cations": 0.062, "bonds_along_the_face": 0.0, "share_with_under_four_bonds": 0.25}, "largest_force_left_ev_angstrom": 0.907, "quench_ps": 13.8, "structure_from_learned_potential": {"lattice_angstrom": [[11.771, 0.0, 0.0], [0.0, 11.771, 0.0], [0.0, 0.0, 34.216]], "sites_fractional": [["Al", 0.0133, 0.0439, 0.4326], ["In", 0.2387, 0.2294, 0.4251], ["Al", 0.9715, 0.5068, 0.4254], ["In", 0.2632, 0.7855, 0.4239], ["Al", 0.4946, 0.9584, 0.4605], ["In", 0.7532, 0.2615, 0.4235], ["Al", 0.5171, 0.5116, 0.4209], ["In", 0.731, 0.7503, 0.4172], ["As", 0.1052, 0.3781, 0.3889], ["As", 0.3964, 0.1186, 0.3895], ["As", 0.1062, 0.8922, 0.3877], ["As", 0.3862, 0.6369, 0.3856], ["As", 0.6113, 0.3716, 0.3803], ["As", 0.8892, 0.1352, 0.3841], ["As", 0.5918, 0.8971, 0.3918], ["As", 0.8862, 0.6392, 0.38], ["Al", 0.0045, 0.2554, 0.3424], ["In", 0.2554, 0.0094, 0.3447], ["Al", 0.0096, 0.7609, 0.3422], ["In", 0.247, 0.4998, 0.3455], ["Al", 0.4908, 0.2417, 0.3428], ["In", 0.7472, 0.0024, 0.3455], ["Al", 0.5028, 0.7582, 0.3435], ["In", 0.7508, 0.501, 0.3414], ["As", 0.1142, 0.125, 0.301], ["As", 0.3858, 0.375, 0.301], ["As", 0.1142, 0.625, 0.301], ["As", 0.3858, 0.875, 0.301], ["As", 0.6142, 0.125, 0.301], ["As", 0.8858, 0.375, 0.301], ["As", 0.6142, 0.625, 0.301], ["As", 0.8858, 0.875, 0.301], ["Al", 0.0, 0.0, 0.258], ["In", 0.25, 0.25, 0.258], ["Al", 0.0, 0.5, 0.258], ["In", 0.25, 0.75, 0.258], ["Al", 0.5, 0.0, 0.258], ["In", 0.75, 0.25, 0.258], ["Al", 0.5, 0.5, 0.258], ["In", 0.75, 0.75, 0.258], ["As", 0.1142, 0.375, 0.215], ["As", 0.3858, 0.125, 0.215], ["As", 0.1142, 0.875, 0.215], ["As", 0.3858, 0.625, 0.215], ["As", 0.6142, 0.375, 0.215], ["As", 0.8858, 0.125, 0.215], ["As", 0.6142, 0.875, 0.215], ["As", 0.8858, 0.625, 0.215], ["Al", 0.0, 0.25, 0.172], ["In", 0.25, 0.0, 0.172], ["Al", 0.0, 0.75, 0.172], ["In", 0.25, 0.5, 0.172], ["Al", 0.5, 0.25, 0.172], ["In", 0.75, 0.0, 0.172], ["Al", 0.5, 0.75, 0.172], ["In", 0.75, 0.5, 0.172], ["As", 0.1142, 0.125, 0.129], ["As", 0.3858, 0.375, 0.129], ["As", 0.1142, 0.625, 0.129], ["As", 0.3858, 0.875, 0.129], ["As", 0.6142, 0.125, 0.129], ["As", 0.8858, 0.375, 0.129], ["As", 0.6142, 0.625, 0.129], ["As", 0.8858, 0.875, 0.129], ["Al", 0.008, 0.9875, 0.0852], ["In", 0.2622, 0.2394, 0.0875], ["Al", 0.9929, 0.5069, 0.0885], ["In", 0.2557, 0.7478, 0.0845], ["Al", 0.4903, 0.0033, 0.0903], ["In", 0.7563, 0.2459, 0.0841], ["Al", 0.4965, 0.4964, 0.083], ["In", 0.7586, 0.7436, 0.0868], ["As", 0.1239, 0.3896, 0.0544], ["As", 0.3999, 0.1215, 0.0438], ["As", 0.1174, 0.8614, 0.0372], ["As", 0.4097, 0.6471, 0.0411], ["As", 0.6023, 0.3436, 0.0371], ["As", 0.9162, 0.1261, 0.0425], ["As", 0.6127, 0.8802, 0.0538], ["As", 0.8976, 0.6269, 0.0387], ["Al", 0.0711, 0.2545, 0.0065], ["In", 0.2441, 0.022, 0.0023], ["Al", 0.0279, 0.729, 0.9855], ["In", 0.251, 0.5233, 0.0136], ["Al", 0.5677, 0.2109, 0.9693], ["In", 0.752, 0.0044, 0.0148], ["Al", 0.6113, 0.7819, 0.9921], ["In", 0.7371, 0.4968, 0.0125], ["Si", 0.8589, 0.994, 0.7235], ["Si", 0.6179, 0.0215, 0.5768], ["O", 0.5915, 0.8811, 0.4888], ["O", 0.7472, 0.2181, 0.596], ["O", 0.5794, 0.1584, 0.7464], ["O", 0.1248, 0.6144, 0.8792], ["Si", 0.2189, 0.5714, 0.689], ["O", 0.9176, 0.9908, 0.4657], ["O", 0.6631, 0.5381, 0.6409], ["O", 0.285, 0.6589, 0.5638], ["O", 0.6831, 0.1763, 0.8637], ["Si", 0.6705, 0.5699, 0.6875], ["Si", 0.1631, 0.988, 0.5447], ["O", 0.858, 0.292, 0.9118], ["O", 0.4594, 0.5209, 0.609], ["O", 0.2605, 0.1111, 0.89], ["O", 0.0422, 0.948, 0.5275], ["O", 0.6445, 0.5876, 0.4348], ["Si", 0.3507, 0.4185, 0.4895], ["O", 0.0523, 0.1758, 0.9107], ["O", 0.9764, 0.2961, 0.9728], ["O", 0.7608, 0.8275, 0.988], ["O", 0.8726, 0.2987, 0.7391], ["O", 0.5442, 0.5546, 0.7063], ["Si", 0.0499, 0.9653, 0.7083], ["O", 0.4486, 0.7496, 0.5251], ["O", 0.4655, 0.0879, 0.6852], ["O", 0.2908, 0.8593, 0.8571], ["Si", 0.1607, 0.8997, 0.8443], ["O", 0.7654, 0.7046, 0.9218], ["O", 0.2459, 0.4425, 0.5843], ["Si", 0.8802, 0.4174, 0.7146], ["O", 0.5216, 0.1052, 0.8195], ["Si", 0.322, 0.2324, 0.8834], ["O", 0.8098, 0.6747, 0.7791], ["O", 0.713, 0.2044, 0.476], ["Si", 0.4117, 0.8033, 0.8476], ["O", 0.8741, 0.6532, 0.5548], ["O", 0.6645, 0.6598, 0.8421], ["O", 0.7938, 0.4922, 0.8057], ["Si", 0.6619, 0.8293, 0.7068], ["O", 0.6568, 0.4657, 0.4946], ["O", 0.3309, 0.9157, 0.6744], ["Si", 0.202, 0.7538, 0.5807], ["O", 0.4186, 0.2804, 0.7836], ["O", 0.3856, 0.5144, 0.7644], ["Si", 0.5342, 0.2092, 0.7875], ["O", 0.6565, 0.1886, 0.6711], ["O", 0.4234, 0.2038, 0.9637], ["Si", 0.0, 0.6065, 0.5665], ["O", 0.9596, 0.9062, 0.7395], ["Al", 0.0344, 0.4321, 0.6367], ["O", 0.9469, 0.143, 0.6015], ["O", 0.2359, 0.1699, 0.7809], ["O", 0.9395, 0.3954, 0.6731], ["O", 0.7483, 0.0013, 0.5932], ["O", 0.7152, 0.387, 0.8683], ["Si", 0.6012, 0.1669, 0.4992], ["O", 0.1178, 0.1305, 0.4478], ["O", 0.5565, 0.8668, 0.955], ["Si", 0.288, 0.2848, 0.7974], ["Al", 0.095, 0.5427, 0.9202], ["O", 0.2166, 0.3907, 0.7808], ["O", 0.668, 0.7292, 0.5398], ["O", 0.8403, 0.4599, 0.4483], ["O", 0.5588, 0.023, 0.8961], ["O", 0.7939, 0.6579, 0.4824], ["O", 0.1429, 0.0527, 0.5864], ["O", 0.1083, 0.8844, 0.6766], ["O", 0.9491, 0.801, 0.95], ["Si", 0.7078, 0.6032, 0.8016], ["O", 0.8441, 0.8535, 0.5186], ["O", 0.1796, 0.5632, 0.7345], ["O", 0.6429, 0.2956, 0.9383], ["O", 0.2936, 0.2919, 0.4871], ["O", 0.238, 0.8206, 0.6183], ["O", 0.2289, 0.8589, 0.5468], ["O", 0.0717, 0.5839, 0.4501], ["Si", 0.5847, 0.4678, 0.6112], ["Si", 0.5655, 0.8176, 0.5299], ["Si", 0.6233, 0.9691, 0.9334], ["O", 0.5097, 0.101, 0.4721], ["O", 0.6232, 0.8291, 0.7528], ["O", 0.4381, 0.7174, 0.7478], ["O", 0.3017, 0.2357, 0.5674], ["O", 0.015, 0.1546, 0.7799], ["Si", 0.3147, 0.2877, 0.9647], ["Si", 0.133, 0.0838, 0.776], ["O", 0.3624, 0.8832, 0.4653], ["O", 0.4286, 0.6613, 0.8446], ["Si", 0.5726, 0.4149, 0.5277], ["O", 0.4332, 0.462, 0.5285], ["O", 0.988, 0.5001, 0.5944], ["O", 0.0651, 0.5824, 0.5252], ["O", 0.1154, 0.2841, 0.6132], ["O", 0.1546, 0.983, 0.8071], ["O", 0.3421, 0.4072, 0.9839], ["O", 0.5188, 0.8063, 0.8793], ["Si", 0.5548, 0.1275, 0.8653], ["O", 0.9435, 0.5068, 0.7446], ["O", 0.8179, 0.0881, 0.755], ["O", 0.4615, 0.8591, 0.8085], ["O", 0.4348, 0.4371, 0.4536], ["Si", 0.7983, 0.7271, 0.5257], ["O", 0.595, 0.5766, 0.7777], ["Si", 0.4885, 0.8369, 0.7636], ["Si", 0.6357, 0.2121, 0.6249], ["Al", 0.3978, 0.3828, 0.6723], ["O", 0.636, 0.6342, 0.9793], ["O", 0.9485, 0.0481, 0.6906], ["Al", 0.3218, 0.8013, 0.5081], ["O", 0.4589, 0.2157, 0.881], ["O", 0.7584, 0.9251, 0.7027], ["O", 0.5479, 0.2841, 0.5188], ["O", 0.6263, 0.3009, 0.8033], ["O", 0.2189, 0.6047, 0.8085], ["O", 0.2172, 0.719, 0.4828], ["Si", 0.446, 0.956, 0.6944], ["Si", 0.8151, 0.8181, 0.9437], ["O", 0.9998, 0.5898, 0.8143], ["O", 0.5536, 0.904, 0.5673], ["O", 0.1, 0.9661, 0.8801], ["O", 0.8625, 0.0796, 0.536], ["Si", 0.2497, 0.5218, 0.7722], ["O", 0.7494, 0.4844, 0.9384], ["O", 0.7556, 0.9289, 0.9228], ["Si", 0.4887, 0.589, 0.7484], ["O", 0.5705, 0.3348, 0.6238], ["O", 0.2474, 0.5054, 0.4915], ["Si", 0.8864, 0.1997, 0.7718], ["O", 0.3373, 0.5061, 0.6852], ["O", 0.5715, 0.5946, 0.9062], ["O", 0.0713, 0.7157, 0.5835], ["Si", 0.7392, 0.3589, 0.9141], ["Si", 0.5476, 0.1877, 0.7016], ["O", 0.1465, 0.0325, 0.7322], ["Si", 0.1413, 0.0673, 0.9096], ["Al", 0.3548, 0.5326, 0.5737], ["Si", 0.0709, 0.1747, 0.5848], ["O", 0.0499, 0.4083, 0.9131], ["O", 0.5576, 0.1087, 0.607], ["O", 0.5528, 0.8743, 0.6814], ["O", 0.4305, 0.9416, 0.7412], ["O", 0.6371, 0.0734, 0.9673], ["O", 0.2783, 0.2929, 0.8443], ["O", 0.2055, 0.2207, 0.9862], ["O", 0.3232, 0.301, 0.6409], ["O", 0.7032, 0.7043, 0.6921], ["Si", 0.9891, 0.291, 0.926], ["O", 0.087, 0.2176, 0.5402], ["O", 0.1612, 0.0089, 0.9512], ["Si", 0.1471, 0.5981, 0.4886], ["O", 0.2423, 0.7058, 0.6823], ["O", 0.1064, 0.6131, 0.9653], ["O", 0.2457, 0.0568, 0.5165], ["Si", 0.7234, 0.2836, 0.836], ["O", 0.4875, 0.309, 0.7012], ["Si", 0.7384, 0.5378, 0.4668], ["Si", 0.1109, 0.6475, 0.8339], ["Si", 0.8986, 0.5653, 0.7843], ["Si", 0.2297, 0.8301, 0.665], ["Si", 0.8277, 0.1107, 0.5813], ["Si", 0.6793, 0.6046, 0.9347], ["Si", 0.5507, 0.6736, 0.868], ["Al", 0.2305, 0.203, 0.5245], ["O", 0.2839, 0.3141, 0.9191], ["O", 0.1317, 0.5202, 0.6582], ["O", 0.0967, 0.7841, 0.8322], ["O", 0.8392, 0.2462, 0.8138], ["O", 0.6325, 0.4599, 0.5666], ["O", 0.757, 0.4801, 0.7071], ["Si", 0.9143, 0.9721, 0.5121], ["O", 0.632, 0.0868, 0.5356], ["Si", 0.2551, 0.3161, 0.6015]]}, "structure_after_r2scan": {"lattice_angstrom": [[11.771, 0.0, 0.0], [0.0, 11.771, 0.0], [0.0, 0.0, 34.216]], "sites_fractional": [["Al", 0.0211, 0.0512, 0.4395], ["In", 0.2367, 0.2343, 0.4216], ["Al", 0.9639, 0.4997, 0.4252], ["In", 0.2561, 0.7765, 0.4278], ["Al", 0.4889, 0.932, 0.4648], ["In", 0.7498, 0.2603, 0.4247], ["Al", 0.5107, 0.5054, 0.4197], ["In", 0.7264, 0.7429, 0.4199], ["As", 0.0994, 0.3766, 0.3871], ["As", 0.3937, 0.1181, 0.3894], ["As", 0.1069, 0.8943, 0.3913], ["As", 0.381, 0.6356, 0.3862], ["As", 0.6099, 0.3671, 0.3799], ["As", 0.8936, 0.1339, 0.3881], ["As", 0.5888, 0.8896, 0.3938], ["As", 0.8828, 0.6391, 0.3812], ["Al", 0.0003, 0.251, 0.342], ["In", 0.2539, 0.0062, 0.345], ["Al", 0.0092, 0.7621, 0.3436], ["In", 0.2457, 0.4985, 0.3452], ["Al", 0.4875, 0.2393, 0.3423], ["In", 0.7476, 0.0015, 0.3477], ["Al", 0.4999, 0.7549, 0.344], ["In", 0.7493, 0.4995, 0.3418], ["As", 0.1142, 0.125, 0.301], ["As", 0.3858, 0.375, 0.301], ["As", 0.1142, 0.625, 0.301], ["As", 0.3858, 0.875, 0.301], ["As", 0.6142, 0.125, 0.301], ["As", 0.8858, 0.375, 0.301], ["As", 0.6142, 0.625, 0.301], ["As", 0.8858, 0.875, 0.301], ["Al", 0.0, 0.0, 0.258], ["In", 0.25, 0.25, 0.258], ["Al", 0.0, 0.5, 0.258], ["In", 0.25, 0.75, 0.258], ["Al", 0.5, 0.0, 0.258], ["In", 0.75, 0.25, 0.258], ["Al", 0.5, 0.5, 0.258], ["In", 0.75, 0.75, 0.258], ["As", 0.1142, 0.375, 0.215], ["As", 0.3858, 0.125, 0.215], ["As", 0.1142, 0.875, 0.215], ["As", 0.3858, 0.625, 0.215], ["As", 0.6142, 0.375, 0.215], ["As", 0.8858, 0.125, 0.215], ["As", 0.6142, 0.875, 0.215], ["As", 0.8858, 0.625, 0.215], ["Al", 0.0, 0.25, 0.172], ["In", 0.25, 0.0, 0.172], ["Al", 0.0, 0.75, 0.172], ["In", 0.25, 0.5, 0.172], ["Al", 0.5, 0.25, 0.172], ["In", 0.75, 0.0, 0.172], ["Al", 0.5, 0.75, 0.172], ["In", 0.75, 0.5, 0.172], ["As", 0.1142, 0.125, 0.129], ["As", 0.3858, 0.375, 0.129], ["As", 0.1142, 0.625, 0.129], ["As", 0.3858, 0.875, 0.129], ["As", 0.6142, 0.125, 0.129], ["As", 0.8858, 0.375, 0.129], ["As", 0.6142, 0.625, 0.129], ["As", 0.8858, 0.875, 0.129], ["Al", 0.0073, 0.9872, 0.0849], ["In", 0.2643, 0.2365, 0.0867], ["Al", 0.9996, 0.5007, 0.0878], ["In", 0.2606, 0.742, 0.0851], ["Al", 0.4917, 0.0023, 0.0883], ["In", 0.7588, 0.2432, 0.085], ["Al", 0.4992, 0.4963, 0.0838], ["In", 0.7615, 0.7416, 0.0865], ["As", 0.1278, 0.3836, 0.0508], ["As", 0.4038, 0.1242, 0.0406], ["As", 0.1188, 0.8535, 0.0387], ["As", 0.4151, 0.6441, 0.0407], ["As", 0.605, 0.3465, 0.0406], ["As", 0.9163, 0.1268, 0.0424], ["As", 0.611, 0.8707, 0.0515], ["As", 0.9079, 0.6251, 0.0388], ["Al", 0.0893, 0.2517, 0.0001], ["In", 0.249, 0.0084, 0.0045], ["Al", 0.0433, 0.7211, 0.9852], ["In", 0.2533, 0.5267, 0.0119], ["Al", 0.5848, 0.2093, 0.9604], ["In", 0.7566, 0.9985, 0.015], ["Al", 0.6307, 0.7699, 0.9903], ["In", 0.7493, 0.4902, 0.0157], ["Si", 0.8698, 0.9647, 0.7203], ["Si", 0.606, 0.0155, 0.5773], ["O", 0.5882, 0.8591, 0.4928], ["O", 0.7335, 0.2176, 0.5941], ["O", 0.5908, 0.1301, 0.7428], ["O", 0.1576, 0.5798, 0.8782], ["Si", 0.2446, 0.5266, 0.6864], ["O", 0.9295, 0.9849, 0.4706], ["O", 0.6679, 0.5179, 0.6391], ["O", 0.2701, 0.6451, 0.5559], ["O", 0.7056, 0.1559, 0.8612], ["Si", 0.6857, 0.5444, 0.686], ["Si", 0.1511, 0.9709, 0.5477], ["O", 0.8938, 0.2979, 0.9023], ["O", 0.4677, 0.5361, 0.601], ["O", 0.2931, 0.0801, 0.9023], ["O", 0.0268, 0.9226, 0.5365], ["O", 0.6372, 0.5792, 0.4358], ["Si", 0.3437, 0.4047, 0.4872], ["O", 0.0805, 0.1631, 0.9031], ["O", 0.9831, 0.2428, 0.9673], ["O", 0.7779, 0.8187, 0.9888], ["O", 0.8935, 0.2765, 0.7373], ["O", 0.5627, 0.5305, 0.7067], ["Si", 0.0592, 0.9162, 0.7091], ["O", 0.4463, 0.7297, 0.5311], ["O", 0.4888, 0.0396, 0.6807], ["O", 0.3161, 0.841, 0.8568], ["Si", 0.1848, 0.8791, 0.8455], ["O", 0.779, 0.701, 0.9218], ["O", 0.2557, 0.4314, 0.5822], ["Si", 0.8992, 0.3963, 0.7133], ["O", 0.5442, 0.0804, 0.8171], ["Si", 0.3459, 0.1935, 0.8825], ["O", 0.8293, 0.6519, 0.7795], ["O", 0.7028, 0.1792, 0.4731], ["Si", 0.4351, 0.7824, 0.8467], ["O", 0.8679, 0.6394, 0.5563], ["O", 0.6845, 0.6347, 0.8418], ["O", 0.8177, 0.4684, 0.8056], ["Si", 0.6768, 0.7992, 0.7046], ["O", 0.6513, 0.4475, 0.4939], ["O", 0.3387, 0.8769, 0.674], ["Si", 0.1942, 0.7321, 0.5816], ["O", 0.4354, 0.2498, 0.7829], ["O", 0.4069, 0.4805, 0.7635], ["Si", 0.5532, 0.1824, 0.7845], ["O", 0.6525, 0.1796, 0.6678], ["O", 0.4473, 0.2506, 0.9644], ["Si", 0.9929, 0.5908, 0.5672], ["O", 0.9588, 0.8692, 0.739], ["Al", 0.0471, 0.413, 0.6343], ["O", 0.9352, 0.1395, 0.602], ["O", 0.2473, 0.1462, 0.7689], ["O", 0.96, 0.3743, 0.6725], ["O", 0.7334, 0.0015, 0.5969], ["O", 0.7285, 0.3672, 0.864], ["Si", 0.5916, 0.1464, 0.4974], ["O", 0.1214, 0.1461, 0.4576], ["O", 0.5766, 0.8539, 0.9533], ["Si", 0.3042, 0.2435, 0.7951], ["Al", 0.1452, 0.5214, 0.9236], ["O", 0.2399, 0.3628, 0.7902], ["O", 0.6648, 0.7165, 0.5459], ["O", 0.833, 0.4503, 0.4481], ["O", 0.5828, 0.9971, 0.8919], ["O", 0.7826, 0.6442, 0.4851], ["O", 0.1343, 0.0467, 0.5874], ["O", 0.1195, 0.8263, 0.6807], ["O", 0.9664, 0.7926, 0.9498], ["Si", 0.7292, 0.5774, 0.8017], ["O", 0.8332, 0.84, 0.518], ["O", 0.2054, 0.4987, 0.7312], ["O", 0.6857, 0.284, 0.9366], ["O", 0.2845, 0.2816, 0.481], ["O", 0.2473, 0.76, 0.6221], ["O", 0.2231, 0.8462, 0.5529], ["O", 0.0652, 0.5703, 0.4511], ["Si", 0.5788, 0.4634, 0.6091], ["Si", 0.5609, 0.8016, 0.5349], ["Si", 0.6406, 0.9575, 0.9319], ["O", 0.4981, 0.076, 0.4729], ["O", 0.6417, 0.8015, 0.751], ["O", 0.4571, 0.6859, 0.7513], ["O", 0.2688, 0.2263, 0.5528], ["O", 0.03, 0.1223, 0.7771], ["Si", 0.324, 0.3058, 0.9561], ["Si", 0.149, 0.0531, 0.7735], ["O", 0.3595, 0.8567, 0.4713], ["O", 0.4481, 0.6399, 0.8439], ["Si", 0.5665, 0.3938, 0.5261], ["O", 0.4301, 0.4458, 0.5259], ["O", 0.985, 0.4852, 0.5954], ["O", 0.0561, 0.5637, 0.526], ["O", 0.1104, 0.2775, 0.6069], ["O", 0.1765, 0.9675, 0.8095], ["O", 0.311, 0.4398, 0.9645], ["O", 0.5409, 0.7837, 0.8785], ["Si", 0.5795, 0.1033, 0.8623], ["O", 0.9603, 0.4866, 0.7437], ["O", 0.8331, 0.0655, 0.7501], ["O", 0.4864, 0.8383, 0.8079], ["O", 0.4264, 0.4296, 0.4513], ["Si", 0.7909, 0.7139, 0.5279], ["O", 0.6168, 0.5448, 0.7784], ["Si", 0.5081, 0.8083, 0.7632], ["Si", 0.6226, 0.2089, 0.6229], ["Al", 0.4062, 0.3309, 0.6608], ["O", 0.6562, 0.6213, 0.9785], ["O", 0.9682, 0.0051, 0.6883], ["Al", 0.3141, 0.7726, 0.5145], ["O", 0.4843, 0.1874, 0.8816], ["O", 0.7646, 0.9033, 0.699], ["O", 0.5388, 0.2654, 0.5155], ["O", 0.6466, 0.2742, 0.7991], ["O", 0.2367, 0.5832, 0.8036], ["O", 0.2046, 0.707, 0.485], ["Si", 0.4577, 0.9128, 0.6924], ["Si", 0.8328, 0.8112, 0.9444], ["O", 0.0206, 0.5703, 0.8145], ["O", 0.5455, 0.8945, 0.5704], ["O", 0.1285, 0.9435, 0.8827], ["O", 0.8496, 0.0636, 0.5383], ["Si", 0.2714, 0.4855, 0.772], ["O", 0.7775, 0.4782, 0.9329], ["O", 0.7768, 0.9252, 0.9248], ["Si", 0.5096, 0.5588, 0.7495], ["O", 0.5471, 0.3325, 0.6268], ["O", 0.2425, 0.4935, 0.4921], ["Si", 0.9041, 0.1738, 0.7685], ["O", 0.3583, 0.4598, 0.6752], ["O", 0.5904, 0.5766, 0.9065], ["O", 0.0631, 0.7001, 0.5845], ["Si", 0.7701, 0.3533, 0.909], ["Si", 0.5477, 0.1517, 0.6987], ["O", 0.1564, 0.9793, 0.7337], ["Si", 0.1594, 0.0498, 0.9117], ["Al", 0.356, 0.5268, 0.5686], ["Si", 0.0578, 0.1646, 0.5819], ["O", 0.0861, 0.3901, 0.924], ["O", 0.5413, 0.1109, 0.6039], ["O", 0.5615, 0.8274, 0.6799], ["O", 0.4445, 0.9069, 0.7394], ["O", 0.6377, 0.067, 0.9637], ["O", 0.2913, 0.2084, 0.8403], ["O", 0.2255, 0.2346, 0.9804], ["O", 0.3242, 0.2602, 0.6279], ["O", 0.726, 0.6767, 0.6909], ["Si", 0.015, 0.2723, 0.9225], ["O", 0.0563, 0.1929, 0.5359], ["O", 0.1496, 0.0083, 0.9563], ["Si", 0.1393, 0.5835, 0.4898], ["O", 0.2736, 0.6627, 0.6889], ["O", 0.1305, 0.6099, 0.9662], ["O", 0.2211, 0.0314, 0.5143], ["Si", 0.7431, 0.2621, 0.8325], ["O", 0.4613, 0.2547, 0.6982], ["Si", 0.73, 0.5262, 0.4672], ["Si", 0.1364, 0.6218, 0.8336], ["Si", 0.9201, 0.5441, 0.7841], ["Si", 0.2444, 0.7803, 0.6685], ["Si", 0.8155, 0.1062, 0.5823], ["Si", 0.7012, 0.5934, 0.9336], ["Si", 0.5703, 0.6508, 0.8674], ["Al", 0.1905, 0.1795, 0.5103], ["O", 0.3077, 0.2996, 0.9089], ["O", 0.1479, 0.4995, 0.6552], ["O", 0.1238, 0.76, 0.8345], ["O", 0.8581, 0.2208, 0.8106], ["O", 0.6278, 0.4275, 0.5662], ["O", 0.7742, 0.4545, 0.7044], ["Si", 0.9079, 0.9571, 0.5159], ["O", 0.6248, 0.072, 0.5351], ["Si", 0.2507, 0.298, 0.5913]]}, "definitions": "The barrier for holes is the channel's valence edge less the insulator's, and that for electrons is the insulator's conduction edge less the channel's. By our own rule, the glass's valence edge passes over one filled level for every 20 anions, which in oxides usually puts it 0.2 to 0.7 eV under the highest, and with nitrogen can put it further. Its conduction edge passes over up to as many empty levels that are spread over fewer than ten atoms.", "run_times": ["r²SCAN and HSE06 on the channel's crystal in our DFT code (8 atoms): 322 s on 16 vCPUs (Intel Xeon).", "melt, quench and vibrations of the glass with PET-MAD, 6 runs (118 atoms): 2,426 to 2,746 s each on 4 vCPUs (AMD EPYC).", "r²SCAN relaxation of the glass in our DFT code, 6 runs (118 atoms): 82 to 181 s each on 16 vCPUs (AMD EPYC, Intel Xeon).", "levels of the glass in our DFT code, once with HSE06 and twice with dielectric-dependent PBE0, 6 runs (118 atoms): 219 to 574 s each on 16 vCPUs (AMD EPYC, Intel Xeon).", "melt and quench of the insulator on the channel with PET-MAD, 10 runs (262 atoms): 697 to 2,441 s each on 16 vCPUs (AMD EPYC, Intel Xeon).", "r²SCAN relaxation of the stack in our DFT code, 10 runs (262 atoms): 252 to 431 s each on 16 vCPUs (AMD EPYC, Intel Xeon)."]}